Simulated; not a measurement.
{"formula": "Co4Ir", "space_group": "I4/m", "property": "Mössbauer parameters", "of": {"nucleus": "193Ir"}, "method": {"name": "r²SCAN", "program": "dft", "known_error": "These runs use the DFT code's usual PAW data, as the ground state did."}, "notes": ["The hyperfine field rests on the calculated magnetic order, leaves out its orbital and dipolar parts, which can be as large, and isn't given as a value. It has hardly been tested at this nucleus, and may be several times off.", "Spin–orbit coupling is left out, which can move the gradients at and beside Ir. In our tests it moved some heavy elements' by next to nothing, and Bi's in Bi₂Se₃ by over half.", "The gradients are those of the magnetic state, whose order, uneven filling of the orbitals or slight distortion can give a site a gradient or an asymmetry that the structure's symmetry forbids.", "The remaining notes are on the crystal's structure and ground state.", "r²SCAN puts the magnetic metals Cr, Fe and Co too low in energy beside many of their compounds, so one that has been made can seem unstable, most of all where that element is among its competing phases.", "The magnetic orders were compared without spin–orbit coupling, which is strong on Ir, and can change which is lowest.", "r²SCAN can give a metal moments that are too large, or that the real one lacks, and can choose the wrong order."], "values": {"sites": {"Ir": {"isomer_shift_mm_per_s": 0.85, "quadrupole_splitting_mm_per_s": 0.22, "Vzz_1e21_V_per_m2": 1.42, "asymmetry": 0, "Vzz_axis": "along c", "contact_hyperfine_field_T": null}}}, "structure": {"cell": {"a": 5.714, "c": 3.61}, "sites": [["Co", "8h", 0.1956, 0.4016, 0], ["Ir", "2a", 0, 0, 0]], "relaxed_in": "r²SCAN", "starting_structure": "a calculated one from the Alexandria database"}, "ground_state": {"method": "r²SCAN", "program": "dft", "energy_above_hull_meV_per_atom": 23, "magnetic_order": "ferromagnetic"}, "notes_on_the_results": {"notes": ["The parameters are for atoms at rest. Velocities are for the γ ray of 73 keV. The splitting has the sign of eQVzz, for the ground level's tabulated quadrupole moment Q of +751 mb (Stone, IAEA, INDC(NDS)-0833, 2021).", "At Ir, a coarser mesh of k-points changes the quadrupole splitting by 0.01 mm/s.", "At Ir the calculation gives a contact hyperfine field of −74.9 T, counted as positive along the crystal's net spin moment.", "By Löwdin's projections in the DFT code, Ir's d orbitals hold 8.16 electrons, and dxy + dx²−y² − (dxz + dyz)/2 − dz² is −0.02, with z along the axis of Vzz. These counts move charge from anions to cations, so they compare only between sites with like neighbours, and to about 0.03 electron. A positive imbalance makes Vzz more positive, but uneven p orbitals, which aren't counted, often outweigh it.", "The isomer shift is against Ir metal, from the density at the nucleus by a straight line that is fitted to the measured shifts of 7 sites. So few sites make the known error itself unsure, and five of them are complex ions, which we calculated in salts of our own choice."]}, "run_times": {"this_property": ["r²SCAN single point with electric field gradients (5 atoms, 6,912 k-points, spin-polarised): 89 s on 16 vCPUs (Intel Xeon).", "r²SCAN single point with electric field gradients on a coarser k-mesh as a check (5 atoms, 3,072 k-points, spin-polarised): 3.0 min on 4 vCPUs (Intel Xeon).", "r²SCAN single point (5 atoms, 1,440 k-points, spin-polarised): 48 s on 4 vCPUs (AMD EPYC).", "Together these used 39 vCPU-minutes."]}}